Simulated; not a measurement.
{"formula": "Y3ScSn2", "space_group": "Ibam", "property": "magnetic ordering temperature, exchange couplings and magnons", "method": {"name": "r²SCAN linear response, with a classical Monte Carlo", "program": "The DFT code and UppASD 6.0.2"}, "notes": ["The spins are turned slightly, with all the electrons free to relax, and the energy is mapped on E = −Σ J e·e over pairs of unit vectors, so a positive J favours parallel spins.", "The model leaves out anisotropy, which can hold a collinear order against a small gain.", "The Curie–Weiss temperature is much rougher than an ordering temperature, and can have the wrong sign where couplings compete.", "A coupling's neighbours are the number of such pairs that an atom of its first site has, on average.", "An element's sites are numbered as they come in the structure.", "The values leave out spin–orbit coupling."], "caution": "Some of these results are doubtful; see the notes after them.", "values": {"curie_temperature_K": null, "mean_field_temperature_K": null, "curie_weiss_temperature_K": 12, "model_keeps_the_order": false, "magnon_bandwidth_meV": null, "mean_spins_with_what_they_induce_μB": {"Y1": 0.14}, "chief_couplings": [{"pair": "Y1–Y1", "distance_Å": 3.17, "neighbours": 2, "J_meV": 1.24}, {"pair": "Y1–Y1", "distance_Å": 6.34, "neighbours": 2, "J_meV": 0.43}, {"pair": "Y1–Y1", "distance_Å": 6.34, "neighbours": 2, "J_meV": 0.06}, {"pair": "Y1–Y1", "distance_Å": 7.1, "neighbours": 4, "J_meV": -0.02}, {"pair": "Y1–Y1", "distance_Å": 8.97, "neighbours": 4, "J_meV": 0.03}, {"pair": "Y1–Y1", "distance_Å": 9.44, "neighbours": 8, "J_meV": -0.01}]}, "structure": {"cell": {"a": 6.351, "b": 16.607, "c": 6.336}, "sites": [["Y", "4a", 0, 0, 0.25], ["Y", "8j", 0.2508, 0.1734, 0], ["Sc", "4b", 0.5, 0, 0.25], ["Sn", "8j", 0.243, 0.3648, 0]], "relaxed_in": "r²SCAN", "starting_structure": "a calculated one from the Alexandria database"}, "ground_state": {"method": "r²SCAN", "program": "dft", "energy_above_hull_meV_per_atom": 47, "magnetic_order": "ferromagnetic", "kind_of_order_is_decided_in_this_method": false}, "notes_on_the_results": {"notes": ["No d or f shell in it has a moment of over 0.25 μB, so the model takes the atoms with the largest moments for its spins. Such moments needn't act as rigid spins, so its temperatures may be far off.", "In this calculation it is a metal.", "All of one atom's couplings add up to: Y1 +3.21 meV. The model fades them out between 12 and 24 Å, and each sum is of the faded ones, though the chief couplings are given whole.", "Cooled in UppASD, the model ends in a spiral or canted state, 0.06 meV per spin below this order. That gain is 3.6% of the cooled state's energy. In that state the Y1–Y1 pairs at 6.34 Å that are parallel in this order have a mean cosine of +0.58, and the Y1–Y1 pairs at 13.09 Å that are parallel in this order have a mean cosine of −0.94.", "In a classical Monte Carlo (UppASD) the cooled state orders at 3.0 K, against 13 K in mean field. Since that state isn't the collinear order that was calculated, neither of its temperatures is given as a value. Couplings from small turns may not hold so far from the calculated order, so they suggest only that turning some spins would lower it. In one direction its order has next to no stiffness, since its layers or chains are hardly coupled or since couplings cancel, and a lone layer or chain of such spins never quite orders. So the Monte Carlo's figure is only an estimate: the temperature at which the order spreads across the finite sample that was simulated, or across one of its layers. Whether and where the real crystal orders would depend on its anisotropy and on quantum fluctuations, which are left out.", "The response is on a k-mesh of 256 points, with a smearing of 0.1 eV.", "A metal's distant couplings converge slowly. In our test on 142 metals of up to 16 atoms, by the force theorem, a k-mesh 1.5 times as fine, with the couplings faded out by 36 Å, changed the mean-field temperature by a median 1%. It changed those stiffnesses and magnon speeds that we would give as values by a median 3%, and one in ten by over 14%, and it reversed the order's stability against small turns in 9 of the metals.", "The remaining notes are on the crystal's structure and ground state.", "The magnetic order is undecided, since the lowest states are too close to rank with confidence. DFT often gives a metal weak moments that the real one lacks, so this one's may not be real."]}, "run_times": {"this_property": ["r²SCAN single point (12 atoms, 72 k-points, spin-polarised, light settings): 13 s on 4 vCPUs (AMD EPYC).", "r²SCAN single point with exchange couplings (12 atoms, 256 k-points, spin-polarised): 9.0 min on 16 vCPUs (Intel Xeon).", "UppASD, classical Heisenberg Monte Carlo temperature scan with the model's ground state (2 spins and 350 couplings per cell, supercells of some thousands of spins): 6.8 min on 2 vCPUs (Intel Xeon).", "Together these used 2.6 vCPU-hours."]}}